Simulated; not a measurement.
{"title": "Os dissolved in hexagonal VN", "series": ["Guests in hexagonal VN, between the sites", "Guests in hexagonal VN, on the N site", "Guests in hexagonal VN, on the V site", "Os in conducting nitrides, between the sites", "Os in conducting nitrides, on a metal's site", "Os in conducting nitrides, on a non-metal's site"], "method": "Plane-wave PAW DFT in our DFT code, in a neutral periodic cell of the ideal crystal, of fixed size, at 0 K, with no zero-point energy or spin–orbit coupling. The learned potential PET-OMat-S 1.0 proposed starting structures, and gives none of the values. r²SCAN relaxed them with quicker settings: a 2×2×2 k-mesh, a smearing of 0.2 eV, coarser grids, larger cores for a host's late metals, and plane waves that fade out around 390 eV. r²SCAN's energies are single points at those structures, on a 6×6×6 mesh (interpolated from a coarser one) with that cutoff at 570 eV and a search for lower electronic and magnetic states, and are extrapolated from a smearing of 0.1 eV to none. PBEsol, RPBE and optB86b-vdW gave single points on the coarse mesh, with spin only where r²SCAN has moments and with those structures stretched to each one's own lattice, and take r²SCAN's correction for the mesh.", "definitions": "A solution energy is that of putting one guest atom in the crystal, and is positive where that costs energy. The guest comes from hexagonal close-packed Os. A removed host atom goes to a reservoir at either of two limits. Each is where the host meets that pure element (body-centred cubic V; N₂ gas) or, if that comes first, where the other element's vacancies cost nothing. Each method has its own limits, which are named as in r²SCAN. These are outer bounds, which ignore antisites, the host's other compounds and any that the guest would form. A relaxation volume is by how much the defect would swell the crystal at a fixed shape (which the bulk modulus also assumes), from the cell's pressure. The strain energy is roughly what that swelling would take off the solution energy, and hasn't been taken off. A route's highest saddle includes the making of any vacancy, and so is its activation energy in equilibrium, along its easiest direction. Routes and sites that aren't listed aren't compared, and may be lower.", "known_errors": "These solution energies haven't been checked against measurements. Interstitials' barriers in compounds haven't been checked against measurements. In compounds, activation energies were on average 51% off the measured ones, and 9 of 10 were too high. That misses our mark for the values. In tests, a final mesh 1.6 times as dense moved 9 solution energies by 0.03 eV on average (0.9% of their size, and 0.06 eV at most). Cells of twice the size moved 15 solution energies by 0.05 eV on average (1.4% of their size, and 0.19 eV at most). VASP in our DFT code's place moved 9 solution energies by 0.01 eV on average (0.3% of their size, and 0.03 eV at most).", "doubts": ["Some of these results are doubtful; see the notes after them."], "host": {"name": "hexagonal VN", "structure": "WC type", "space_group": "P-6m2 (187)", "r²SCAN lattice constants, Å": [2.728, 2.728, 2.633], "r²SCAN bulk modulus, GPa": 359, "supercell": "128 sites, at least 10.53 Å from their images", "formation energy, eV per atom": {"r²SCAN": -1.35, "PBEsol": -1.38, "RPBE": -0.97, "optB86b-vdW": -1.37}, "r²SCAN mean Bader charges, e": {"V": 1.49, "N": -1.49}, "r²SCAN chemical potentials, in eV from the pure elements'": {"V-rich": {"V": 0.0, "N": -2.71}, "N-rich": {"V": -2.71, "N": 0.0}}}, "sites": {"on the V site": {"solution energy, eV": {"against pure V": {"r²SCAN": 3.91, "PBEsol": 3.68, "RPBE": 3.63, "optB86b-vdW": 3.72}, "V-rich": {"r²SCAN": 3.91, "PBEsol": 3.68, "RPBE": 3.63, "optB86b-vdW": 3.72}, "N-rich": {"r²SCAN": 1.2, "PBEsol": 0.92, "RPBE": 1.68, "optB86b-vdW": 0.99}}, "agreement": "r²SCAN, PBEsol, RPBE and optB86b-vdW put its value against pure V from 3.63 to 3.91 eV, a spread of 7% of r²SCAN's value.", "in r²SCAN": {"guest's nearest atoms' distances, Å": {"N": [2.08, 2.08, 2.08, 2.08, 2.08, 2.08], "V": [2.66, 2.66]}, "guest's Bader charge, e": 1.02, "guest's Bader volume, Å³": 12.1, "guest's moment, μB": 0.0, "relaxation volume, Å³": 2.4, "those distances in the perfect crystal, Å": {"N": [2.05, 2.05, 2.05, 2.05, 2.05, 2.05], "V": [2.63, 2.63]}, "guest's distance from the site, Å": 0.0, "largest move of a host atom, Å": 0.03, "strain energy of the fixed cell, eV": 0.01, "atoms around the guest (x y z from it, Å)": "N 0.00 1.60 -1.32; N 0.00 1.60 1.32; N -1.39 -0.80 1.33; N -1.39 -0.80 -1.32; N 1.39 -0.80 1.33; N 1.39 -0.80 -1.33; V 0.00 0.00 -2.66; V 0.00 0.00 2.66; V -2.74 0.00 0.00; V -1.37 2.38 0.00; V 1.37 2.38 0.00; V 2.74 0.00 0.00; V 1.37 -2.37 0.00; V -1.37 -2.37 0.00; N 2.73 1.58 -1.31; N 0.00 -3.15 -1.31; N 2.73 1.58 1.32; N 0.00 -3.15 1.32; N -2.73 1.58 -1.31; N -2.73 1.58 1.32"}}, "on the N site": {"solution energy, eV": {"against pure N": {"r²SCAN": 11.15, "PBEsol": 11.36, "RPBE": 9.89, "optB86b-vdW": 10.97}, "V-rich": {"r²SCAN": 8.44, "PBEsol": 8.61, "RPBE": 7.94, "optB86b-vdW": 8.24}, "N-rich": {"r²SCAN": 11.15, "PBEsol": 11.36, "RPBE": 9.89, "optB86b-vdW": 10.97}}, "agreement": "r²SCAN, PBEsol, RPBE and optB86b-vdW put its value against pure N from 9.89 to 11.36 eV, a spread of 13% of r²SCAN's value.", "in r²SCAN": {"guest's nearest atoms' distances, Å": {"V": [2.17, 2.17, 2.17, 2.44, 2.44, 2.44], "N": [2.23, 2.82, 2.82, 2.82, 2.82, 2.82, 2.82]}, "guest's Bader charge, e": -0.66, "guest's Bader volume, Å³": 15.7, "guest's moment, μB": 0.04, "relaxation volume, Å³": 17.1, "those distances in the perfect crystal, Å": {"V": [2.05, 2.05, 2.05, 2.05, 2.05, 2.05], "N": [2.63, 2.63]}, "guest's distance from the site, Å": 0.44, "largest move of a host atom, Å": 0.38, "strain energy of the fixed cell, eV": 0.3, "atoms around the guest (x y z from it, Å)": "V -1.68 0.97 0.98; V 1.68 0.97 0.98; V 0.00 -1.94 0.98; N 0.00 0.00 2.23; V 1.42 0.82 -1.81; V 0.00 -1.64 -1.81; V -1.42 0.82 -1.81; N 1.41 2.40 -0.45; N -1.38 -2.42 -0.45; N 2.79 0.02 -0.45; N -1.41 2.40 -0.45; N 1.38 -2.42 -0.45; N -2.79 0.02 -0.45; N 0.00 0.00 -3.08; V 2.74 -1.58 0.87; V 0.00 3.16 0.87; V -2.74 -1.58 0.87"}}, "added, as an interstitial": {"solution energy, eV": {"r²SCAN": 13.17, "PBEsol": 13.11, "RPBE": 12.34, "optB86b-vdW": 12.81}, "agreement": "r²SCAN, PBEsol, RPBE and optB86b-vdW put it from 12.34 to 13.17 eV, a spread of 6% of r²SCAN's value.", "in r²SCAN": {"form": "The guest is on a site of V, 0.47 Å from its centre. An atom of V (2.2 Å from the guest) lies off the sites, 1.67 Å from an atom of N.", "guest's nearest atoms' distances, Å": {"N": [1.96, 1.99, 2.1, 2.15, 2.31], "V": [2.18, 2.44, 2.5, 2.51]}, "guest's Bader charge, e": 0.65, "guest's Bader volume, Å³": 12.4, "guest's moment, μB": 0.0, "relaxation volume, Å³": 23.1, "atoms around the guest (x y z from it, Å)": "N -0.36 1.48 -1.22; N 1.14 -1.09 -1.22; N -0.33 1.40 1.53; N 1.14 -1.04 1.49; V -0.72 -1.61 1.28; N -1.71 -1.11 -1.09; V 1.06 2.19 0.19; V 2.48 -0.25 0.17; V -0.33 -0.25 -2.47; V -1.70 2.13 0.20; V 1.12 -2.69 0.13; V -0.31 -0.17 2.92; N -2.12 -0.93 1.89; N 2.42 1.33 -1.16; V -3.07 -0.28 0.23; N 2.42 1.34 1.52; V 1.04 2.13 -2.47; V -1.76 -2.94 0.04; V 2.42 -0.25 -2.47; N -3.05 1.31 -1.10", "strain energy of the fixed cell, eV": 0.55}}}, "compared": {"V-rich": {"lowest of these sites": {"r²SCAN": "V site", "PBEsol": "V site", "RPBE": "V site", "optB86b-vdW": "V site"}, "each route's highest saddle over the guest on its lowest site, eV": {"as an interstitial": {"r²SCAN": 10.54, "PBEsol": 11.03, "RPBE": 10.05, "optB86b-vdW": 10.5}, "by V vacancies": {"r²SCAN": 6.95, "PBEsol": 7.34, "RPBE": 6.27, "optB86b-vdW": 7.12}, "by N vacancies": {"r²SCAN": 7.65, "PBEsol": 7.92, "RPBE": 7.15, "optB86b-vdW": 7.55}}, "lowest of these routes": {"r²SCAN": "by V vacancies", "PBEsol": "by V vacancies", "RPBE": "by V vacancies", "optB86b-vdW": "by V vacancies"}}, "N-rich": {"lowest of these sites": {"r²SCAN": "V site", "PBEsol": "V site", "RPBE": "V site", "optB86b-vdW": "V site"}, "each route's highest saddle over the guest on its lowest site, eV": {"as an interstitial": {"r²SCAN": 13.25, "PBEsol": 13.79, "RPBE": 12.0, "optB86b-vdW": 13.24}, "by V vacancies": {"r²SCAN": 4.24, "PBEsol": 4.58, "RPBE": 4.32, "optB86b-vdW": 4.38}, "by N vacancies": {"r²SCAN": 15.78, "PBEsol": 16.19, "RPBE": 12.99, "optB86b-vdW": 15.76}}, "lowest of these routes": {"r²SCAN": "by V vacancies", "PBEsol": "by V vacancies", "RPBE": "by V vacancies", "optB86b-vdW": "by V vacancies"}}}, "notes_on_the_results": {"doubts": ["The route by N vacancies has doubts, which its own record lists."]}, "run_times": ["r²SCAN relaxation of the perfect supercell, in our DFT code (128 atoms): 50 s on 16 vCPUs (AMD EPYC).", "r²SCAN single points at the full cutoff, on the fine mesh with a search for lower electronic states, and on the coarse mesh, in our DFT code, 10 runs (128 to 129 atoms): 40 to 75 s each on one H100.", "single points in PBEsol, RPBE, optB86b-vdW, in our DFT code, 4 runs (128 to 129 atoms): 11 to 89 s each on one H100.", "relaxations of a reference crystal or molecule in each functional, in our DFT code, 8 runs (1 to 2 atoms): 5 to 28 s each on 8 vCPUs (AMD EPYC, AMD EPYC 9755).", "a search for single sites' forms with the learned potential PET-OMat-S 1.0, which only proposes structures, 2 runs (128 atoms): 61 to 110 s each on 4 vCPUs (AMD EPYC).", "r²SCAN relaxations of one site, in our DFT code, 2 runs (128 atoms): 212 to 897 s each on 8 vCPUs (AMD EPYC 9755).", "a search for forms and paths with the learned potential PET-OMat-S 1.0, which only proposes structures (129 atoms): 1,620 s on 8 vCPUs (AMD EPYC).", "a stretch of the search for the lowest path, which is many r²SCAN relaxations and elastic bands, in our DFT code (129 atoms): 842 s on one H100."]}